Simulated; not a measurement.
{"formula": "Na2CrIr2S6", "space_group": "C2/m", "property": "Mössbauer parameters", "of": {"nucleus": "193Ir"}, "method": {"name": "r²SCAN", "program": "dft", "known_error": "These runs use the DFT code's usual PAW data, as the ground state did."}, "notes": ["The hyperfine field rests on the calculated magnetic order, leaves out its orbital and dipolar parts, which can be as large, and isn't given as a value. It has hardly been tested at this nucleus, and may be several times off.", "Spin–orbit coupling is left out, which can move the gradients at and beside Ir. In our tests it moved some heavy elements' by next to nothing, and Bi's in Bi₂Se₃ by over half.", "The gradients are those of the magnetic state, whose order, uneven filling of the orbitals or slight distortion can give a site a gradient or an asymmetry that the structure's symmetry forbids.", "The remaining notes are on the crystal's structure and ground state.", "Without a U, r²SCAN can turn an insulating sulfide or selenide with moments into a metal, as r²SCAN did GaV₄S₈ in our tests, though most such metals had no gap in HSE06 either.", "r²SCAN can give a metal moments that are too large, or that the real one lacks, and can choose the wrong order."], "structure": {"cell": {"a": 6.09, "b": 10.73, "c": 6.823, "beta": 107.56}, "sites": [["Na", "4g", 0, 0.1652, 0], ["Cr", "2c", 0, 0, 0.5], ["Ir", "4h", 0, 0.3351, 0.5], ["S", "4i", 0.2763, 0, 0.3056], ["S", "8j", 0.2314, 0.1706, 0.6916]], "relaxed_in": "r²SCAN", "starting_structure": "a calculated one from the Alexandria database"}, "values": {"sites": {"Ir": {"isomer_shift_mm_per_s": -0.66, "quadrupole_splitting_mm_per_s": 1.49, "Vzz_1e21_V_per_m2": 8.88, "asymmetry": 0.74, "Vzz_axis": "at 72° to its shortest bond (to S)", "contact_hyperfine_field_T": null}}}, "ground_state": {"method": "r²SCAN", "program": "dft", "energy_above_hull_meV_per_atom": 71, "magnetic_order": "ferromagnetic"}, "notes_on_the_results": {"notes": ["The parameters are for atoms at rest. Velocities are for the γ ray of 73 keV. The splitting has the sign of eQVzz, for the ground level's tabulated quadrupole moment Q of +751 mb (Stone, IAEA, INDC(NDS)-0833, 2021).", "At Ir the calculation gives a contact hyperfine field of +38.9 T, counted as positive along the crystal's net spin moment.", "By Löwdin's projections in the DFT code, Ir's d orbitals hold 7.76 electrons, and dxy + dx²−y² − (dxz + dyz)/2 − dz² is +0.03, with z along the axis of Vzz. These counts move charge from anions to cations, so they compare only between sites with like neighbours, and to about 0.03 electron. A positive imbalance makes Vzz more positive, but uneven p orbitals, which aren't counted, often outweigh it.", "The isomer shift is against Ir metal, from the density at the nucleus by a straight line that is fitted to the measured shifts of 7 sites. So few sites make the known error itself unsure, and five of them are complex ions, which we calculated in salts of our own choice.", "The remaining notes are on the crystal's structure and ground state.", "The ground state's Fermi level lies about 0.4 eV below a gap of about 1.3 eV, with 1 hole between them for every 11 atoms."]}, "run_times": {"this_property": ["r²SCAN single point with electric field gradients (11 atoms, 864 k-points, spin-polarised): 84 s on 16 vCPUs (Intel Xeon).", "r²SCAN single point with electric field gradients on a coarser k-mesh as a check (11 atoms, 448 k-points, spin-polarised): 2.8 min on 4 vCPUs (Intel Xeon).", "r²SCAN single point (11 atoms, 8×8×8 k-mesh, spin-polarised): 35 s on 16 vCPUs (Intel Xeon).", "Together these used 43 vCPU-minutes."]}}